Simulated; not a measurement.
{"material": "amorphous SiO₂/largely crystalline HfO₂ with an oxide layer of 75% Ga and 25% Mo", "family": "dipole layers between amorphous silica and largely crystalline hafnia", "design": {"dopant": "Mo", "codopant": "Ga", "share": 75}, "added_cations_1e14_per_cm2": {"Ga": 5.44, "Mo": 1.81}, "method": "Learned potentials made this structure. NEP89 quenched the two films, and PET-MAD relaxed them, and then, with every mass set to 25 u, melted the middle of the stack at 5000 K, held it at 3200 K for 4.5 ps, cooled it to 1400 K in 9 ps and then to 100 K, and relaxed it. r²SCAN at 500 eV (PAW, Γ point, dipole correction) then relaxed it for up to 12 steps, towards 0.12 eV/Å. Atoms tagged 0 stayed where the potentials put them, and those tagged 2 moved as one body. The undoped stacks' and crystalline oxides' values were calculated beforehand in the DFT code, with the same PAW files. A threshold shift is the vacuum step of a blank, which is the same stack with a layer of HfO₂, less this stack's.", "check_against_measurements": "This method missed its check: for six elements, differences between mean shifts were 0.32 V off, where 0.25 was allowed and predicting no change gives 0.44. That supports a large change's direction, and not its size. The other quantities are unchecked. No measured shift was compared for Ga. No measured shift was compared for Mo.", "limits": "There is no silicon channel, gate metal or fixed charge, and the layer was put at the interface by hand. The potentials have no explicit long-range electrostatics. PET-MAD's energies favour large dipoles more than r²SCAN's do, so it probably exaggerates differences between layers. The slab's free faces can set its gap. The melt's height is fixed by an assumed volume for each oxide, which the added thickness mostly repeats.", "note": "This is one small glass. Its step scatters from glass to glass by 0.6 to 1.2 V, depending on the layer, so only the mean of many is a prediction. A state's shares are as the DFT code divides it among the atoms, and another division would give other shares.", "zero_of_the_shifts": "The blank only adds HfO₂ to HfO₂, which should shift nothing, yet its vacuum step lies 0.26 ± 0.05 V from that of the stack with no layer, for an unknown cause. So the zero of these shifts is unsure by about that much, and those from the blank were mostly more negative than the measured ones.", "threshold_shift_of_all_cells_V": {"mean": 0.204, "standard_error": 0.068, "cells": 126, "mean_from_the_stack_with_no_layer": 0.467}, "r2SCAN": {"vacuum_step_hafnia_less_silica_eV": -1.223, "slab_gap_eV": 1.973, "highest_filled_state_shares": {"O": 0.96, "Si": 0.0, "Hf": 0.04, "Mo": 0.0, "Ga": 0.0}, "lowest_empty_state_shares": {"O": 0.38, "Si": 0.01, "Hf": 0.03, "Mo": 0.58, "Ga": 0.0}, "threshold_shift_V": -0.238, "largest_force_left_eV_per_angstrom": 0.097, "dopants": {"Ga": {"effective_coordination_number": 3.9, "oxygen_bond_angstrom": 1.844, "share_of_its_oxygens_on_Si": 0.4, "share_of_its_oxygens_on_Hf": 0.5}, "Mo": {"effective_coordination_number": 4.18, "oxygen_bond_angstrom": 1.816, "share_of_its_oxygens_on_Si": 0.11, "share_of_its_oxygens_on_Hf": 0.56}}, "Si_O_Si_bridges": 44, "oxygens_on_one_Si": 8, "O_O_bonds": 0}, "structure_from_the_learned_potentials": {"cell_angstrom": [10.5, 10.5, 29.0], "elements": "O Si O O O O O O O O O O O Si Si Si O O Si Si O O O O Si Si O Si Si O Si O Si O O O O Si O Si Si O O O Si O O O O O Si O O O O O O O Si O Si O Si O O Si Si Si Si O O O Hf O O Hf Hf O O O O O O O O O O O O Hf O O O Hf O Hf O O O O O O Hf O Hf O O Hf Hf Hf O O Hf O O O Hf Hf O O O O Hf O Hf Hf O Hf O Hf O Hf O O Hf Hf O O O Hf O O O Hf O O O O O O O Mo O O O O Ga Ga Ga O O Mo Ga Ga O O Ga", "tags": "01100111000100001100110111110001100100111000001010010110000111100011001111121122222111212221111211212221112211212222112211212122112221122211121211111111111111111111111", "positions_angstrom": [[9.02, 7.674, 6.066], [8.774, 8.368, 12.192], [5.88, 8.69, 11.922], [6.569, 7.898, 8.676], [5.704, 0.952, 7.718], [2.727, 9.037, 12.453], [7.51, 4.472, 14.387], [2.587, 1.882, 9.5], [7.184, 9.766, 6.128], [5.627, 4.313, 5.5], [6.888, 3.154, 7.384], [8.285, 2.08, 17.064], [9.786, 10.264, 6.026], [10.114, 6.482, 6.404], [3.222, 9.884, 6.346], [6.782, 3.162, 5.756], [10.127, 7.619, 12.608], [5.134, 6.297, 13.038], [4.653, 4.762, 6.766], [9.652, 3.538, 6.04], [5.981, 6.306, 10.562], [1.029, 6.352, 10.762], [3.261, 10.345, 7.898], [5.829, 2.663, 9.777], [6.782, 3.143, 13.894], [2.353, 6.307, 9.816], [1.815, 9.733, 10.049], [0.567, 6.306, 12.333], [9.175, 4.836, 8.662], [6.327, 1.685, 5.266], [5.993, 0.391, 6.194], [6.9, 10.144, 9.959], [2.99, 8.958, 10.894], [0.166, 2.249, 5.899], [3.303, 5.57, 6.341], [1.286, 3.325, 11.284], [5.41, 5.811, 7.731], [2.508, 6.942, 6.758], [4.249, 9.848, 10.369], [5.404, 2.49, 11.339], [7.699, 8.883, 9.333], [2.224, 7.022, 8.351], [3.272, 8.268, 6.266], [9.987, 6.098, 7.996], [8.67, 9.215, 6.556], [1.891, 0.118, 5.725], [8.489, 8.222, 10.601], [4.352, 3.371, 7.602], [5.644, 0.949, 11.821], [10.084, 5.055, 5.594], [0.534, 0.724, 6.428], [9.655, 4.228, 10.072], [1.067, 7.062, 6.047], [10.36, 1.276, 14.796], [9.457, 2.369, 12.037], [8.748, 9.251, 8.178], [8.274, 3.358, 5.185], [9.363, 3.619, 7.624], [5.638, 2.512, 8.191], [3.879, 3.005, 11.446], [5.689, 10.046, 11.029], [4.133, 1.28, 16.718], [10.217, 3.662, 11.486], [4.597, 10.316, 5.626], [0.81, 0.624, 8.058], [6.348, 6.304, 8.931], [2.63, 3.229, 10.43], [6.046, 7.072, 11.993], [2.168, 0.381, 8.948], [7.698, 5.417, 8.926], [7.622, 7.173, 12.804], [2.824, 4.73, 9.716], [7.286, 7.377, 17.283], [6.592, 6.082, 18.808], [5.829, 1.014, 18.821], [1.925, 0.724, 23.383], [1.922, 9.666, 19.491], [8.956, 4.483, 18.447], [3.674, 7.123, 23.814], [3.674, 9.93, 23.755], [7.173, 9.932, 23.763], [7.176, 1.873, 23.813], [3.675, 4.681, 23.76], [10.211, 4.239, 15.867], [7.2, 8.295, 20.118], [2.833, 3.564, 17.411], [8.914, 4.727, 21.807], [2.142, 1.045, 19.328], [8.923, 7.449, 21.999], [8.924, 0.727, 23.385], [5.423, 9.975, 21.802], [5.416, 3.42, 17.542], [3.64, 8.698, 20.14], [4.306, 9.547, 16.271], [3.659, 3.227, 20.08], [1.925, 5.975, 23.387], [1.126, 9.34, 14.928], [1.254, 6.933, 16.712], [8.913, 9.976, 21.801], [9.06, 6.993, 18.637], [7.172, 4.683, 23.768], [5.423, 4.727, 21.806], [5.426, 0.726, 23.387], [8.078, 9.183, 17.54], [5.473, 2.796, 19.449], [1.168, 5.002, 18.443], [3.674, 1.871, 23.813], [0.175, 3.312, 22.287], [9.128, 2.459, 19.05], [1.794, 2.966, 19.136], [1.922, 4.723, 21.805], [0.102, 3.121, 20.219], [3.676, 8.561, 22.284], [1.925, 2.196, 21.995], [5.425, 7.448, 22.002], [1.922, 9.972, 21.8], [2.759, 5.673, 17.421], [8.2, 5.58, 19.858], [0.172, 9.931, 23.753], [0.175, 7.123, 23.813], [7.307, 3.467, 20.08], [8.512, 0.581, 19.257], [0.175, 8.56, 22.283], [5.458, 8.338, 17.742], [7.174, 3.316, 22.29], [9.042, 9.152, 19.425], [7.176, 7.125, 23.815], [3.675, 3.312, 22.287], [0.283, 8.654, 20.261], [7.156, 0.482, 17.444], [0.176, 1.872, 23.812], [8.923, 5.977, 23.39], [5.427, 2.199, 22.001], [3.896, 6.243, 18.842], [5.173, 7.575, 19.564], [5.426, 5.976, 23.391], [8.925, 2.2, 21.999], [0.173, 4.681, 23.758], [6.102, 10.271, 15.969], [10.157, 5.644, 17.168], [3.892, 5.072, 15.773], [1.924, 7.446, 21.997], [6.336, 6.861, 15.536], [7.174, 8.566, 22.287], [8.8, 6.726, 15.956], [8.723, 9.85, 12.785], [3.339, 7.396, 10.527], [2.746, 9.272, 17.563], [1.739, 6.471, 13.43], [7.658, 1.835, 14.188], [3.36, 10.475, 14.72], [1.809, 0.876, 14.409], [0.236, 2.273, 17.824], [3.684, 7.882, 15.17], [2.508, 2.412, 15.035], [1.67, 1.015, 12.754], [9.895, 2.494, 16.141], [4.704, 6.372, 14.786], [2.246, 8.147, 13.928], [0.206, 9.549, 18.064], [5.372, 2.951, 14.807], [4.198, 2.941, 16.226], [9.048, 1.105, 13.278], [7.779, 6.212, 14.489], [6.318, 3.348, 12.349], [10.182, 4.951, 12.523], [1.101, 8.802, 16.692]]}, "structure_after_r2SCAN": {"cell_angstrom": [10.5, 10.5, 29.0], "elements": "O Si O O O O O O O O O O O Si Si Si O O Si Si O O O O Si Si O Si Si O Si O Si O O O O Si O Si Si O O O Si O O O O O Si O O O O O O O Si O Si O Si O O Si Si Si Si O O O Hf O O Hf Hf O O O O O O O O O O O O Hf O O O Hf O Hf O O O O O O Hf O Hf O O Hf Hf Hf O O Hf O O O Hf Hf O O O O Hf O Hf Hf O Hf O Hf O Hf O O Hf Hf O O O Hf O O O Hf O O O O O O O Mo O O O O Ga Ga Ga O O Mo Ga Ga O O Ga", "tags": "01100111000100001100110111110001100100111000001010010110000111100011001111121122222111212221111211212221112211212222112211212122112221122211121211111111111111111111111", "positions_angstrom": [[9.02, 7.674, 6.066], [8.755, 8.335, 12.151], [5.862, 8.69, 11.899], [6.569, 7.898, 8.676], [5.704, 0.952, 7.718], [2.75, 9.032, 12.392], [7.55, 4.416, 14.325], [2.596, 1.87, 9.511], [7.184, 9.766, 6.128], [5.627, 4.313, 5.5], [6.888, 3.154, 7.384], [8.231, 2.124, 16.834], [9.786, 10.264, 6.026], [10.114, 6.482, 6.404], [3.222, 9.884, 6.346], [6.782, 3.162, 5.756], [10.108, 7.593, 12.575], [5.099, 6.276, 12.956], [4.653, 4.762, 6.766], [9.652, 3.538, 6.04], [5.958, 6.291, 10.534], [1.018, 6.343, 10.734], [3.261, 10.345, 7.898], [5.823, 2.654, 9.767], [6.771, 3.123, 13.817], [2.35, 6.291, 9.804], [1.817, 9.709, 10.018], [0.549, 6.282, 12.299], [9.175, 4.836, 8.662], [6.327, 1.685, 5.266], [5.993, 0.391, 6.194], [6.917, 10.149, 9.966], [3.005, 8.938, 10.837], [0.166, 2.249, 5.899], [3.303, 5.57, 6.341], [1.286, 3.338, 11.278], [5.41, 5.811, 7.731], [2.508, 6.942, 6.758], [4.266, 9.819, 10.304], [5.388, 2.486, 11.317], [7.696, 8.884, 9.323], [2.224, 7.022, 8.351], [3.272, 8.268, 6.266], [9.987, 6.098, 7.996], [8.67, 9.215, 6.556], [1.891, 0.118, 5.725], [8.488, 8.188, 10.563], [4.352, 3.371, 7.602], [5.595, 0.943, 11.802], [10.084, 5.055, 5.594], [0.534, 0.724, 6.428], [9.664, 4.232, 10.058], [1.067, 7.062, 6.047], [10.333, 1.294, 14.629], [9.443, 2.346, 11.96], [8.748, 9.251, 8.178], [8.274, 3.358, 5.185], [9.363, 3.619, 7.624], [5.638, 2.512, 8.191], [3.874, 3.019, 11.442], [5.68, 10.045, 11.004], [4.056, 1.312, 16.52], [10.212, 3.65, 11.462], [4.597, 10.316, 5.626], [0.81, 0.624, 8.058], [6.348, 6.304, 8.931], [2.626, 3.228, 10.424], [6.019, 7.075, 11.945], [2.168, 0.381, 8.948], [7.698, 5.417, 8.926], [7.592, 7.152, 12.737], [2.816, 4.718, 9.692], [7.191, 7.403, 17.137], [6.494, 6.104, 18.653], [5.742, 1.024, 18.557], [1.803, 0.722, 23.165], [1.809, 9.692, 19.307], [8.845, 4.516, 18.229], [3.552, 7.121, 23.596], [3.552, 9.928, 23.537], [7.051, 9.93, 23.545], [7.054, 1.872, 23.595], [3.553, 4.679, 23.542], [10.194, 4.285, 15.686], [7.087, 8.327, 19.908], [2.748, 3.584, 17.249], [8.793, 4.726, 21.589], [2.027, 1.067, 19.154], [8.802, 7.447, 21.781], [8.802, 0.725, 23.167], [5.301, 9.974, 21.583], [5.32, 3.454, 17.368], [3.514, 8.695, 19.935], [4.245, 9.584, 16.133], [3.569, 3.227, 19.875], [1.803, 5.973, 23.169], [1.064, 9.378, 14.769], [1.163, 6.984, 16.555], [8.792, 9.974, 21.583], [8.962, 7.02, 18.471], [7.05, 4.681, 23.55], [5.302, 4.725, 21.588], [5.304, 0.724, 23.168], [7.984, 9.207, 17.343], [5.379, 2.777, 19.252], [1.072, 5.035, 18.275], [3.552, 1.869, 23.595], [0.053, 3.31, 22.069], [9.025, 2.498, 18.824], [1.696, 2.991, 18.962], [1.8, 4.721, 21.586], [-0.022, 3.142, 20.008], [3.554, 8.559, 22.066], [1.803, 2.195, 21.777], [5.303, 7.446, 21.783], [1.8, 9.97, 21.582], [2.656, 5.7, 17.245], [8.108, 5.599, 19.661], [0.05, 9.929, 23.534], [0.054, 7.121, 23.595], [7.208, 3.459, 19.86], [8.398, 0.622, 19.029], [0.053, 8.558, 22.065], [5.362, 8.356, 17.567], [7.053, 3.315, 22.072], [8.931, 9.197, 19.229], [7.054, 7.123, 23.597], [3.553, 3.31, 22.069], [0.166, 8.665, 20.052], [7.1, 0.518, 17.196], [0.054, 1.87, 23.594], [8.801, 5.975, 23.172], [5.305, 2.197, 21.783], [3.808, 6.25, 18.65], [5.064, 7.59, 19.386], [5.304, 5.974, 23.173], [8.803, 2.198, 21.781], [0.052, 4.679, 23.54], [6.042, 10.251, 15.76], [10.075, 5.678, 16.993], [3.78, 5.083, 15.61], [1.803, 7.444, 21.779], [6.256, 6.806, 15.42], [7.052, 8.564, 22.069], [8.724, 6.762, 15.814], [8.691, 9.817, 12.733], [3.351, 7.367, 10.509], [2.651, 9.33, 17.391], [1.728, 6.46, 13.381], [7.605, 1.782, 14.078], [3.302, 10.505, 14.558], [1.778, 0.907, 14.224], [0.173, 2.307, 17.627], [3.628, 7.915, 15.059], [2.444, 2.466, 14.834], [1.701, 1.012, 12.563], [9.861, 2.543, 15.945], [4.613, 6.389, 14.673], [2.184, 8.162, 13.838], [0.097, 9.607, 17.878], [5.342, 2.979, 14.685], [4.104, 2.984, 16.053], [9.012, 1.076, 13.178], [7.709, 6.167, 14.393], [6.339, 3.358, 12.271], [10.164, 4.932, 12.5], [1.012, 8.853, 16.528]]}, "run_times": ["melt and quench of 2 cells with the learned potential PET-MAD, 64 runs (167 atoms): 2,276 to 6,122 s each on 4 vCPUs (AMD EPYC, Intel Xeon).", "r²SCAN relaxation, 128 runs (167 atoms): 87 to 890 s each on 16 vCPUs (AMD EPYC, Intel Xeon).", "HSE06 single point, 4 runs (167 atoms): 673 to 1,024 s each on 16 vCPUs (AMD EPYC, Intel Xeon)."]}